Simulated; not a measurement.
{"formula": "Sc4O4S3", "space_group": "Amm2", "property": "piezoelectric response", "method": {"name": "r²SCAN, from the Berry phases and stresses of strained cells, the Born charges and the vibrations at Γ, at 0 K", "program": "dft", "known_error": "In our tests of r²SCAN on three crystals like wurtzite, d₃₃ was 2 to 20% from the measured one, and a soft crystal's coefficients, or those whose electrons' and atoms' parts largely cancel, can be much further off."}, "notes": ["The coefficients are the independent ones of one domain, in Voigt's notation, with x along a and y in the plane of a and b. e is for a held strain, and d for a free crystal. Both change sign in the inverted crystal.", "The remaining notes are on the crystal's structure and ground state.", "The gap in r²SCAN is typically 20 to 30% too narrow, by our tests."], "caution": "Some of these results are doubtful; see the notes after them.", "structure": {"cell": {"a": 7.825, "b": 3.513, "c": 11.323}, "sites": [["Sc", "2a", 0, 0, 0], ["Sc", "2b", 0.5, 0, 0.0134], ["Sc", "4c", 0.2381, 0, 0.677], ["O", "2a", 0, 0, 0.5928], ["O", "2b", 0.5, 0, 0.6139], ["O", "4c", 0.2459, 0, 0.0767], ["S", "2a", 0, 0, 0.3191], ["S", "4c", 0.3642, 0, 0.3436]], "relaxed_in": "r²SCAN", "starting_structure": "a calculated one from the Alexandria database"}, "values": {"largest_longitudinal_e_C_per_m2": 1.39, "largest_longitudinal_d_pC_per_N": 24.0, "largest_shear_d_pC_per_N": 62.3, "size_of_hydrostatic_d_pC_per_N": 1.4, "largest_longitudinal_g_mV_m_per_N": 74.5, "largest_thickness_coupling_k2_percent": 3.8, "largest_shear_thickness_coupling_k2_percent": 23.6, "largest_clamped_film_e31f_C_per_m2": 2.47, "largest_harvesting_figure_GPa": 18.4, "e_C_per_m2": {"e15": -0.45, "e24": -1.73, "e31": -0.36, "e32": -0.13, "e33": -0.05}, "d_pC_per_N": {"d15": -24.4, "d24": -62.3, "d31": -1.5, "d32": -0.1, "d33": 0.2}, "elastic_constants_GPa": {"C11": 242, "C12": 73.5, "C13": 52.1, "C22": 251, "C23": 63.9, "C33": 197, "C44": 27.8, "C55": 18.5, "C66": 81.2}}, "ground_state": {"method": "r²SCAN", "program": "dft", "energy_above_hull_meV_per_atom": 52, "magnetic_order": "none"}, "notes_on_the_results": {"notes": ["The longitudinal e is largest in size along (x, y, z) = (0.00, 0.81, 0.58), at −1.39 C/m². Of that, +0.05 comes from the electrons with the atoms held, and −1.44 from the atoms' shifts, to which the vibration at 66 cm⁻¹ (90% S, by kinetic energy) gives −1.47.", "A plate's most nearly longitudinal thickness vibration has a coupling k² of up to 3.8%, with the plate's normal along (x, y, z) = (0.00, 0.70, 0.71). Along it, the static permittivity with the cell held is 27.1, and the stiffness against stretching is 171 GPa. A shear thickness vibration's k² is up to 23.6%, with the normal along b. Its motion is along (x, y, z) = (0.00, 0.00, 1.00), with an e of 1.73 C/m² in size and a stiffness at zero field of 27.8 GPa. The static permittivity along that normal is 39.4.", "In a film that its substrate holds in the plane, the transverse coefficient e₃₁,f, which is the charge on its faces for a stretch in the plane, is up to 2.47 C/m² in size, with the film's normal along (x, y, z) = (0.00, 0.91, 0.42). With that normal, e₃₁,f is +2.47 C/m² for a stretch along (x, y, z) = (0.00, −0.42, 0.91), against +0.35 for one across that. Of the +2.47, −0.02 comes from the electrons with the atoms held, and +2.49 from the atoms' shifts, to which the vibration at 66 cm⁻¹ (90% S, by kinetic energy) gives +2.73. The harvesting figure e₃₁,f²/ε is up to 18.4 GPa, with the normal along (x, y, z) = (0.00, 0.85, 0.52), where e₃₁,f is 2.40 C/m² in size and the film's relative permittivity is 35.3.", "In size, the largest longitudinal d is 24.0 pC/N, along (x, y, z) = (0.00, 0.82, 0.58). The largest voltage coefficient g of a plate with electrodes on its faces, which is d over the free crystal's permittivity, both along its normal, is 74.5 mV m/N, along (x, y, z) = (0.00, 0.69, 0.72). The largest shear coefficient of any cut is 62.3 pC/N in size, with the field along b, and the shear in a plane that contains the field. The hydrostatic coefficient, which is the polarisation that an equal pressure on all sides gives, is 1.4 pC/N in size. For a field along the polar axis, in whichever sense gives the larger result, the least of the three principal strain coefficients is −0.2 pC/N. That is no further from zero than its error of 0.8 pC/N, so its sign isn't settled."]}, "run_times": {"this_property": ["r²SCAN DFPT Γ-point phonons, permittivity and Born charges with their ground state (11 atoms, 96 k-points, 324-point k-mesh for the density and further k-points of its own for the field's response): 84 s on 16 vCPUs (Intel Xeon).", "r²SCAN single point with Berry-phase polarisation (11 atoms, 500 k-points): 35 s on 4 vCPUs (Intel Xeon).", "r²SCAN single point with Berry-phase polarisation, 6 runs (11 atoms, 500 k-points): 17 to 30 s each on 16 vCPUs (Intel Xeon), summing to 2.4 min.", "Together these used 64 vCPU-minutes."]}}